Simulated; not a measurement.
{"formula": "Mg7Sn5", "space_group": "C2/m", "property": "relaxed structure and formation energy", "method": {"name": "r²SCAN", "program": "dft", "known_error": "On alloys and other crystals with few anions or none in our tests, it missed measured formation enthalpies by 0.05 eV per atom and volumes by 1.5% on average. Its competing phases and elements may have used any of our builds. Put on one zero, their energies agreed within 0.13 meV per atom in nine of ten, but about one magnetic run in fifty ended in another state."}, "notes": ["A learned potential took the relaxation's first steps, and DFT finished it. No distortion of lower symmetry was looked for, except any that an order of spins or orbitals brings, so the crystal may be unstable against one.", "The values with spin–orbit coupling rest on a further run, with no atom moved. All the others leave it out.", "The hull is built from a list of measured and predicted phases of these elements, in the same method. Most of those were relaxed by a learned potential and then loosely by DFT, which in a few left the potential's cell as it was.", "The states at the Fermi level are averaged over about 0.1 eV.", "A label such as Mg1 counts that element's sites, in the structure's order.", "The formation energy is relative to hcp Mg and grey Sn.", "Our list of phases has no other structure of this formula, so none was compared.", "r²SCAN puts grey tin, the reference for Sn, about 0.1 eV per atom too far below white tin, the metal (against the real difference in Mehl et al., arXiv:2010.07168). So a metal's formation energy can be about 0.1 eV too high for each Sn atom, as our fit to measured intermetallics also finds, with a wide scatter. That changes its energy above the hull only where elemental Sn is a competing phase."], "values": {"formation_energy_eV_per_atom": -0.093, "energy_above_hull_meV_per_atom": 134, "cohesive_energy_eV_per_atom": 2.45, "band_gap_eV": 0.0, "states_at_fermi_level_per_eV_per_atom": 0.28, "unenhanced_sommerfeld_coefficient_mJ_per_K2_per_mol_of_atoms": 0.65, "density_g_per_cm3": 4.08, "volume_Å3_per_atom": 25.89, "magnetic_order": "none", "formation_energy_with_spin_orbit_eV_per_atom": -0.095, "band_gap_with_spin_orbit_eV": 0.0, "states_at_fermi_level_with_spin_orbit_per_eV_per_atom": 0.27, "dimensions_of_bonding": 3, "is_polar": false, "nearest_neighbours_Å": {"Mg–Sn": 2.81}, "neighbours": {"Mg1": "4 Sn at 2.94 Å and 2 Mg at 3.35 Å", "Mg2": "5 Sn (2 at 3.00 and 3 at 3.01 Å) and 6 Mg (2 at 3.35, 2 at 3.44 and 2 at 3.45 Å)", "Mg3": "5 Sn (1 at 2.89, 2 at 2.97 and 2 at 3.01 Å) and 2 Mg at 3.35 Å", "Mg4": "4 Sn (1 at 2.81, 1 at 2.87 and 2 at 2.95 Å) and 4 Mg (2 at 3.35 and 2 at 3.44 Å)", "Sn1": "6 Mg (2 at 2.87 and 4 at 3.01 Å) and 2 Sn at 3.35 Å", "Sn2": "7 Mg at 2.95 to 3.01 Å and 2 Sn at 3.35 Å", "Sn3": "6 Mg at 2.81 to 3.01 Å and 2 Sn at 3.35 Å"}, "lowest_mixture_of_other_formulas": [{"formula": "Mg2Sn", "space_group": "Fm-3m", "share_of_atoms": 0.875, "formation_energy_eV_per_atom": -0.26, "structure_is_from": "the Materials Project"}, {"formula": "Sn", "share_of_atoms": 0.125}], "energy_above_that_mixture_meV_per_atom": 134}, "structure": {"cell": {"a": 15.778, "b": 3.35, "c": 12.36, "beta": 107.97}, "sites": [["Mg", "2a", 0, 0, 0], ["Mg", "4i", 0.1642, 0, 0.5301], ["Mg", "4i", 0.2608, 0, 0.8722], ["Mg", "4i", 0.4589, 0, 0.7104], ["Sn", "2d", 0, 0.5, 0.5], ["Sn", "4i", 0.1981, 0, 0.3036], ["Sn", "4i", 0.3887, 0, 0.0977]], "relaxed_in": "r²SCAN", "before_relaxation": {"source": "a calculated one from the Alexandria database", "space_group": "C2/m", "cell": {"a": 16.003, "b": 3.335, "c": 12.445, "beta": 107.92}, "sites": [["Mg", "2a", 0, 0, 0], ["Mg", "4i", 0.1641, 0, 0.5282], ["Mg", "4i", 0.2646, 0, 0.876], ["Mg", "4i", 0.458, 0, 0.7099], ["Sn", "2d", 0, 0.5, 0.5], ["Sn", "4i", 0.1992, 0, 0.3037], ["Sn", "4i", 0.3886, 0, 0.1018]]}}, "notes_on_the_results": {"notes": ["No moments survive from a start with parallel spins."]}, "run_times": {"relaxation_and_ground_state": ["The learned potential PET-MAD, first guess at the structure, which DFT may not use (12 atoms): 22 s on 4 vCPUs (AMD EPYC).", "r²SCAN single point, 2 runs (12 atoms): 24 s (135 k-points, light settings) and 33 s (40 k-points, spin-polarised) on 4 vCPUs (Intel Xeon).", "r²SCAN single point, 2 runs (12 atoms): 8 s (405 k-points) and 8 s (135 k-points, spin-polarised, light settings) on 16 vCPUs (AMD EPYC).", "r²SCAN relaxation (12 atoms, 144 k-points, 5 steps): 9 s on 16 vCPUs (AMD EPYC).", "r²SCAN single point with band energies (12 atoms, 192 k-points, bands at 203 k-points): 14 s on 16 vCPUs (AMD EPYC).", "r²SCAN single point with density of states (12 atoms, 60 k-points, 480-point k-mesh for the density of states): 17 s on 16 vCPUs (Intel Xeon).", "r²SCAN+SOC single point with density of states (12 atoms, 60 k-points, 480-point k-mesh for the density of states): 27 s on 16 vCPUs (AMD EPYC).", "Together these used 27 vCPU-minutes."]}}